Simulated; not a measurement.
{"formula": "Li7H5O", "space_group": "Cmcm", "property": "relaxed structure and formation energy", "method": {"name": "r²SCAN", "program": "dft", "known_error": "On compounds other than oxides and halides in our tests, it missed measured formation enthalpies by 0.06 eV per atom and volumes by 1.6% on average. Its competing phases and elements may have used any of our builds. Put on one zero, their energies agreed within 0.13 meV per atom in nine of ten, but about one magnetic run in fifty ended in another state."}, "notes": ["A learned potential took the relaxation's first steps, and DFT finished it. No distortion of lower symmetry was looked for, except any that an order of spins or orbitals brings, so the crystal may be unstable against one.", "The hull is built from a list of measured and predicted phases of these elements, in the same method. Most of those were relaxed by a learned potential and then loosely by DFT, which in a few left the potential's cell as it was.", "The formation energy leaves out zero-point energy, which matters with so much hydrogen.", "A label such as Li1 counts that element's sites, in the structure's order.", "The formation energy is relative to bcc Li, O₂ molecules and H₂ molecules.", "Our list of phases has no other structure of this formula, so none was compared.", "The gap in r²SCAN is typically 20 to 30% too narrow, by our tests."], "structure": {"cell": {"a": 2.82, "b": 9.384, "c": 16.067}, "sites": [["Li", "4c", 0, 0.4302, 0.25], ["Li", "8f", 0, 0.0895, 0.6154], ["Li", "8f", 0, 0.2025, 0.1822], ["Li", "8f", 0, 0.3654, 0.5365], ["O", "4c", 0, 0.8002, 0.25], ["H", "4a", 0, 0, 0], ["H", "8f", 0, 0.2743, 0.074], ["H", "8f", 0, 0.4581, 0.6499]], "relaxed_in": "r²SCAN", "before_relaxation": {"source": "a calculated one from the Alexandria database", "space_group": "Cmcm", "cell": {"a": 2.846, "b": 9.402, "c": 16.158}, "sites": [["Li", "4c", 0, 0.4336, 0.25], ["Li", "8f", 0, 0.0895, 0.615], ["Li", "8f", 0, 0.2016, 0.1813], ["Li", "8f", 0, 0.3652, 0.5362], ["O", "4c", 0, 0.8008, 0.25], ["H", "4a", 0, 0, 0], ["H", "8f", 0, 0.2744, 0.0735], ["H", "8f", 0, 0.457, 0.6493]]}}, "values": {"formation_energy_eV_per_atom": -0.771, "energy_above_hull_meV_per_atom": 46, "cohesive_energy_eV_per_atom": 2.74, "band_gap_eV": 4.2, "gap_is_direct": false, "least_direct_gap_eV": 4.21, "density_g_per_cm3": 1.09, "volume_Å3_per_atom": 8.18, "magnetic_order": "none", "dimensions_of_bonding": 3, "is_polar": false, "nearest_neighbours_Å": {"Li–H": 1.86, "Li–O": 1.86}, "neighbours": {"Li1": "2 O at 1.86 Å (O–Li–O 98°) and 2 H at 1.92 Å [LiO₂H₂, with angles of 98, 111 and 114°]", "Li2": "5 H (2 at 1.95, 2 at 2.02 and 1 at 2.04 Å) and 1 O at 2.40 Å [LiH₅O octahedron]", "Li3": "3 H (1 at 1.86 and 2 at 2.13 Å) and 2 O at 2.00 Å (O–Li–O 89°) [LiH₃O₂ square pyramid]", "Li4": "6 H (1 at 1.97, 2 at 1.98 and 3 at 2.02 Å) [LiH₆ octahedron]", "O": "8 Li (2 at 1.86, 4 at 2.00 and 2 at 2.40 Å)", "H1 and H2": "6 Li at 1.86 to 2.04 Å", "H3": "6 Li at 1.92 to 2.13 Å"}, "shortest_distances_of_other_pairs_Å": {"Li–Li": 2.18}, "lowest_mixture_of_other_formulas": [{"formula": "LiH", "space_group": "Fm-3m", "share_of_atoms": 0.769, "formation_energy_eV_per_atom": -0.468, "structure_is_from": "the Materials Project"}, {"formula": "Li2O", "space_group": "Fm-3m", "share_of_atoms": 0.231, "formation_energy_eV_per_atom": -1.982, "structure_is_from": "the Materials Project"}], "energy_above_that_mixture_meV_per_atom": 46}, "notes_on_the_results": {"notes": ["Through its 0 to 2 O and 2 to 6 H, each Li shares edges with 6 to 12 Li, and corners with 6 to 12 Li (Li–O/H–Li 98 to 180°).", "No moments survive from a start with parallel spins.", "The band gap is indirect, from Γ to the zone-boundary point k = (0, 1, 0). The least direct gap lies at the zone-boundary point k = (0, 1, 0). Here k is in the reciprocal axes of the conventional cell."]}, "run_times": {"relaxation_and_ground_state": ["The learned potential PET-MAD, first guess at the structure, which DFT may not use (26 atoms): 11 s on 4 vCPUs (Intel Xeon).", "r²SCAN single point (26 atoms, 48 k-points, spin-polarised): 18 s on 4 vCPUs (Intel Xeon).", "r²SCAN single point (26 atoms, 216 k-points): 4 s on 16 vCPUs (Intel Xeon).", "r²SCAN relaxation (26 atoms, 48 k-points, 6 steps): 7 s on 16 vCPUs (Intel Xeon).", "r²SCAN single point with band energies, 2 runs (26 atoms, 48 k-points): 3 s (bands at 86 k-points) and 5 s (bands at 39 k-points) on 16 vCPUs.", "Together these used 7.0 vCPU-minutes."]}}